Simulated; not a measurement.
{"formula": "YPdGa", "space_group": "Pnma", "property": "phonon spectrum", "method": {"name": "harmonic phonons by finite displacements in r²SCAN", "program": "The DFT code for the forces and phonopy 4.13 for the interpolation, with our own scripts for the force constants and sums", "known_error": "In our tests on crystals that r²SCAN makes metals without moments, the entropy at 298 K was typically 2% from the measured one and at worst 13% too low (13 crystals), the highest optical frequency at Γ, without any longitudinal shift, typically 4% and at worst 14% (14), and the zone's boundary wasn't tested."}, "notes": ["The force constants are from frozen waves at 10 distinct wavevectors, on a superlattice that is at least 15 Å across.", "The electrons are smeared by 0.15 eV, which weakens any anomaly that comes from the Fermi surface.", "The sums over the modes are given whether or not the crystal survives to each temperature, and leave out anharmonicity, thermal expansion and the electrons' part.", "The k-points can move a metal's low modes far: in our tests a denser mesh raised one by half in one metal, and made a large imaginary one real in another.", "An instability that the Fermi surface causes between the calculated wavevectors could be missed, as could a weak one to a uniform strain.", "The Debye temperature is that of a Debye spectrum with the same mean frequency, and can lie far from the usual one, which rests on the sound waves.", "The dispersion's lines are in the reciprocal axes of the conventional cell, and run from Γ up to the wave that doubles the primitive cell. A point with * is interpolated, which is least sure for the lowest branches, and can make a real mode imaginary.", "Wavevectors q are in the reciprocal axes of the conventional cell."], "caution": "The crystal's structure or ground state is in some doubt; see the notes after the results.", "structure": {"cell": {"a": 6.986, "b": 4.46, "c": 7.548}, "sites": [["Y", "4c", 0.015, 0.25, 0.2018], ["Pd", "4c", 0.2891, 0.25, 0.9085], ["Ga", "4c", 0.1826, 0.25, 0.5796]], "relaxed_in": "r²SCAN", "starting_structure": "a calculated one from the Materials Project"}, "values": {"has_imaginary_modes": false, "highest_frequency_cm-1": 210, "optical_frequencies_at_gamma_cm-1": [57, 82, 83, 85, 85, 88, 99, 102, 104, 109, 112, 115, 117, 119, 120, 124, 130, 133, 136, 140, 141, 156, 159, 168, 170, 183, 190, 192, 192, 194, 196, 203, 208], "frequencies_at_zone_boundary_cm-1": {"q = (0, 0, 1/2)": [33, 33, 53, 53, 86, 86, 88, 88, 91, 91, 96, 96, 103, 103, 106, 106, 111, 111, 135, 135, 136, 136, 140, 140, 156, 156, 166, 166, 190, 190, 193, 193, 198, 198, 202, 202], "q = (1/2, 0, 0)": [39, 39, 44, 44, 86, 86, 88, 88, 90, 90, 91, 91, 117, 117, 120, 120, 123, 123, 128, 128, 132, 132, 138, 138, 155, 155, 163, 163, 189, 189, 192, 192, 193, 193, 202, 202], "q = (0, 1/2, 0)": [54, 54, 76, 76, 78, 78, 82, 82, 90, 90, 99, 99, 115, 115, 116, 116, 128, 128, 130, 130, 135, 135, 148, 148, 148, 148, 156, 156, 178, 178, 198, 198, 203, 203, 206, 206], "q = (0, 1/2, 1/2)": [57, 57, 71, 71, 85, 85, 88, 88, 91, 91, 102, 102, 114, 114, 116, 116, 119, 119, 134, 134, 134, 134, 139, 139, 151, 151, 167, 167, 183, 183, 193, 193, 200, 200, 207, 207], "q = (1/2, 0, 1/2)": [63, 63, 65, 65, 66, 66, 72, 72, 91, 91, 112, 112, 112, 112, 115, 115, 122, 122, 134, 134, 136, 136, 138, 138, 146, 146, 158, 158, 190, 190, 194, 194, 194, 194, 199, 199], "q = (1/2, 1/2, 0)": [65, 65, 65, 65, 86, 86, 86, 86, 95, 95, 95, 95, 120, 120, 120, 120, 127, 127, 127, 127, 138, 138, 138, 138, 148, 148, 148, 148, 190, 190, 190, 190, 204, 204, 204, 204], "q = (1/2, 1/2, 1/2)": [71, 71, 71, 71, 87, 87, 87, 87, 99, 99, 99, 99, 116, 116, 116, 116, 124, 124, 124, 124, 138, 138, 138, 138, 159, 159, 159, 159, 189, 189, 189, 189, 201, 201, 201, 201]}, "dispersion_cm-1": {"(ζ, 0, 0)": {"ζ = 0": [0, 0, 0, 57, 81, 83, 85, 85, 88, 99, 102, 104, 109, 112, 115, 117, 119, 120, 124, 130, 133, 135, 141, 141, 156, 159, 168, 170, 183, 191, 192, 192, 194, 196, 203, 208], "ζ = 1/4*": [18, 21, 49, 57, 67, 84, 86, 89, 90, 90, 97, 104, 109, 113, 117, 120, 120, 125, 128, 132, 133, 135, 137, 140, 155, 156, 165, 167, 186, 190, 191, 192, 193, 198, 200, 206], "ζ = 1/2": [39, 39, 44, 44, 86, 86, 88, 88, 90, 90, 91, 91, 117, 117, 120, 120, 123, 123, 128, 128, 132, 132, 138, 138, 155, 155, 163, 163, 189, 189, 192, 192, 193, 193, 202, 202]}, "(0, ζ, 0)": {"ζ = 0": [0, 0, 0, 57, 81, 83, 85, 85, 88, 99, 102, 104, 109, 112, 115, 117, 119, 120, 124, 130, 133, 135, 141, 141, 156, 159, 168, 170, 183, 191, 192, 192, 194, 196, 203, 208], "ζ = 1/4*": [31, 46, 55, 78, 82, 84, 86, 86, 93, 97, 98, 104, 104, 105, 108, 115, 115, 117, 124, 133, 133, 134, 148, 149, 153, 153, 163, 164, 185, 192, 192, 196, 198, 199, 201, 210], "ζ = 1/2": [54, 54, 76, 76, 78, 78, 82, 82, 90, 90, 99, 99, 115, 115, 116, 116, 128, 128, 130, 130, 135, 135, 148, 148, 148, 148, 156, 156, 178, 178, 198, 198, 203, 203, 206, 206]}, "(0, 0, ζ)": {"ζ = 0": [0, 0, 0, 57, 81, 83, 85, 85, 88, 99, 102, 104, 109, 112, 115, 117, 119, 120, 124, 130, 133, 135, 141, 141, 156, 159, 168, 170, 183, 191, 192, 192, 194, 196, 203, 208], "ζ = 1/4*": [14, 27, 49, 53, 74, 82, 84, 86, 91, 94, 101, 101, 104, 106, 108, 117, 119, 124, 128, 129, 134, 137, 140, 141, 152, 162, 164, 169, 186, 191, 192, 194, 194, 198, 202, 206], "ζ = 1/2": [33, 33, 53, 53, 86, 86, 88, 88, 91, 91, 96, 96, 103, 103, 106, 106, 111, 111, 135, 135, 136, 136, 140, 140, 156, 156, 166, 166, 190, 190, 193, 193, 198, 198, 202, 202]}}, "density_of_states": {"bin_width_cm-1": 20, "percent_of_modes": [0, 1, 5, 7, 16, 16, 17, 11, 3, 15, 7]}, "mean_frequency_cm-1": 129, "mean_frequency_by_element_cm-1": {"Y": 126, "Pd": 112, "Ga": 149}, "debye_temperature_of_the_mean_frequency_K": 247, "widest_gap_cm-1": 8, "branch_groups": [{"branches": 28, "range_cm-1": [0, 170], "kinetic_energy_percent": {"Pd": 38, "Y": 38, "Ga": 23}}, {"branches": 8, "range_cm-1": [178, 210], "kinetic_energy_percent": {"Ga": 68, "Y": 17, "Pd": 16}}], "zero_point_energy_meV_per_atom": 24.0, "vibrational_free_energy_meV_per_atom": {"50 K": 23, "100 K": 18, "200 K": -6, "298 K": -41, "600 K": -193, "1000 K": -454}, "vibrational_entropy_J_per_K_mol_atoms": {"50 K": 4.9, "100 K": 14.9, "200 K": 29.6, "298 K": 39.1, "600 K": 56.2, "1000 K": 68.8}, "isochoric_heat_capacity_J_per_K_mol_atoms": {"50 K": 9.9, "100 K": 18.6, "200 K": 23.1, "298 K": 24.1, "600 K": 24.7, "1000 K": 24.9}, "isochoric_specific_heat_at_298_K_J_per_g_K": 0.272, "mean_on_site_force_constant_N_per_m": {"Y": 91, "Pd": 89, "Ga": 101}, "rms_displacement_along_one_axis_at_298_K_Å": {"Y": 0.094, "Pd": 0.096, "Ga": 0.097}, "rms_displacement_along_one_axis_at_0_K_Å": {"Y": 0.042, "Pd": 0.041, "Ga": 0.044}, "rms_displacement_by_axis_at_298_K_Å": {"Y": {"a": 0.091, "b": 0.096, "c": 0.094}, "Pd": {"a": 0.108, "b": 0.086, "c": 0.093}, "Ga": {"a": 0.112, "b": 0.088, "c": 0.09}}}, "ground_state": {"method": "r²SCAN", "program": "dft", "energy_above_hull_meV_per_atom": 0, "magnetic_order": "none"}, "notes_on_the_results": {"notes": ["The zone's boundary is listed only where a wave doubles the cell. The softest mode there has 42% of its kinetic energy on Pd, 33% on Y and 25% on Ga, and moves the atoms mostly along a.", "The remaining notes are on the crystal's structure and ground state.", "Learned potentials relaxed some other structures of this formula and put them higher, and DFT didn't calculate them, so one may still be lower."]}, "run_times": {"this_property": ["r²SCAN single point, 69 runs: from 22 s (12 atoms, 512 k-points) to 5.1 min (48 atoms, 128 k-points) on 16 vCPUs, summing to 2.3 h.", "phonopy, phonon spectrum and thermal properties from given force constants (12 atoms): 1 s on 4 vCPUs (AMD EPYC).", "phonopy, phonon density of states from given force constants (12 atoms): 2 s on 4 vCPUs (AMD EPYC).", "phonopy, phonon dispersion from given force constants (12 atoms): 2 s on 4 vCPUs (AMD EPYC).", "Together these used 36 vCPU-hours."]}}